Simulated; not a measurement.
{"formula": "BaMg(CO3)2", "space_group": "R-3c", "property": "refractive index and optical absorption", "method": {"name": "r²SCAN by independent particles, moved to HSE06's gap, without excitons, local fields, phonons or spin–orbit coupling", "program": "dft", "known_error": "In our tests on 54 crystals with direct gaps over 1.2 eV, it missed the refractive index measured below the gap by 3% on average, while Abbe numbers were about a quarter too high, and absorption near the edge was often only half the measured."}, "notes": ["Local fields, which are strong in a molecule or a molecular ion, would lower the index most along its bonds, and can halve the birefringence, though they hardly changed a carbonate's.", "The onsets share the error of HSE06's gap. In our tests on 19 crystals other than halides to which it gave over 6 eV, HSE06 missed the measured gap, mostly an edge of absorption, by 0.65 eV on average, and was usually too narrow.", "The remaining notes are on the crystal's structure and ground state.", "The gap in r²SCAN is typically 20 to 30% too narrow, by our tests."], "structure": {"cell": {"a": 5.025, "c": 33.489}, "sites": [["Ba", "6a", 0, 0, 0.25], ["Mg", "6b", 0, 0, 0], ["C", "12c", 0, 0, 0.1306], ["O", "36f", 0.0418, 0.4821, 0.2962]], "relaxed_in": "r²SCAN", "starting_structure": "a calculated one from the Materials Project"}, "values": {"refractive_index_at_long_wavelengths": 1.64, "electronic_permittivity": 2.7, "refractive_index_at_589_nm": 1.66, "refractive_index_at_589_nm_by_polarisation": {"across c": 1.71, "along c": 1.54}, "birefringence_at_long_wavelengths": 0.161, "birefringence_at_589_nm": 0.169, "abbe_number": 69, "onset_of_direct_absorption_at_1_per_μm_eV": 7.26, "onset_above_band_gap_eV": 0.98, "onset_of_direct_absorption_at_10_per_μm_eV": 7.98, "direct_absorption_at_589_nm_per_μm": 0, "efficiency_of_an_ideal_solar_cell_0.5_μm_thick_by_direct_absorption_percent": 0.0}, "measured": ["Measured: refractive index 1.519 (at 589 nm, along c, 298 K, immersion).", "Measured: refractive index 1.694 (at 589 nm, in the basal plane, 298 K, immersion)."], "ground_state": {"method": "r²SCAN", "program": "dft", "energy_above_hull_meV_per_atom": 1, "magnetic_order": "none"}, "notes_on_the_results": {"notes": ["Every transition is moved up by 1.29 eV, which makes the least direct gap 6.28 eV, as in HSE06. That is also its band gap.", "The transition across r²SCAN's least direct gap, at Γ, is forbidden or nearly so: its Kane energy 2|p|²/m is under 0.01 eV. The first transition at that point whose mean Kane energy is 1 eV or more lies 1.23 eV higher.", "Direct absorption that is under 1 per μm, but can still matter in a thick piece, begins at the least direct gap of 6.28 eV.", "Some polarisation reaches 1 per μm at 7.19 eV, and at 7.93 eV all of them do, a spread of 0.74 eV. By axis, it is first reached at 7.19 eV across c and 7.93 eV along c.", "Up to 13 eV, the mean ε₂, smoothed, has peaks of 4.1 at 9.1 eV, 4.2 at 9.7 eV and 2.3 at 12.1 eV.", "The remaining notes are on the crystal's structure and ground state.", "The crystal's relaxation began in space group C2/c with 20 atoms in the primitive cell, and ended within 0.03 Å of the higher symmetry of space group R-3c."]}, "run_times": {"this_property": ["HSE06 single point with band energies (20 atoms, 30 k-points, bands at 4 k-points): 19 s on 16 vCPUs (AMD EPYC).", "r²SCAN single point with independent-particle optics, 2 runs (20 atoms, 72 k-points): 16 s (1 k-point for the optics, 46 empty bands) and 11 min (66 empty bands) on 4 vCPUs (AMD EPYC).", "Together these used 52 vCPU-minutes."]}}